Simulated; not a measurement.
{"formula": "LaLuO3", "space_group": "Pnma", "property": "barrier to an ion's migration", "of": {"ion": "O", "charge": -2, "mechanism": "vacancy", "path": "the easiest that leads in all three directions"}, "method": {"name": "r²SCAN in a supercell, on paths from nudged elastic bands in the learned potential PET-MAD", "program": "The DFT code, with UPET 0.3.1 and ASE 3.30 for the paths", "known_error": "For doubly charged ions in crystals without moments we have compared only four barriers with measurements, which plain r²SCAN missed by 0.1 to 0.3 eV, three of them too low."}, "notes": ["The barrier is the least energy, above the lowest form of one isolated vacancy, at which the hops that were found join into one network in three directions. The energy to make the vacancy, its binding to other defects, and zero-point motion are left out.", "The supercell has 80 atoms and repeats every 11.6 Å, with the crystal's lattice held. The vacancy is made by removing O²⁻, against a uniform background charge, so no polaron goes with it.", "The potential's own values come from structures that the learned potential PET-MAD relaxed and DFT didn't. The potential was trained on r²SCAN, and has no notion of charge.", "Within one search, any second potential only recalculates the energies, with no atom moved, and its figures aren't given here.", "An element's sites are numbered in the order in which the structure lists them.", "Fixed settings of the search for hops, unless a run says otherwise: BFGS relaxes the defect's forms to 0.015 eV/Å or for 150 steps, whichever comes first. A band starts with 5 to 9 images between its ends, and has springs of 1 eV/Å² and the improved tangent. FIRE moves it to 0.3 eV/Å or for 25 steps, and then, with its top image climbing and looser limits for the others, to 0.04 eV/Å or for 80 steps. A band that passes a resting place is split there. A top image that hasn't settled is then moved on its own, by BFGS. A hop is given up if its ends relax to other places, if over 0.12 eV/Å is left on its top image, or if an atom jumps over 2.2 Å between images. In a larger cell BFGS relaxes each form and saddle to 0.01 eV/Å or for 110 steps, with a saddle kept from moving along its band. Any band still running 120 minutes into the search is stopped, and so is any relaxation at 180 minutes.", "Fixed settings of DFT's correction of a hop: it takes up to 10 quasi-Newton steps, which start from the potential's force constants and move no atom over 0.2 Å. They end once the next is predicted to change the energy by under 0.02 eV, or 0.06 after the last that is allowed, and that change is added. A saddle whose first forces reach 0.15 eV/Å (rms) is also tested by a step off it, if any step is left.", "The remaining notes are on the crystal's structure and ground state.", "The gap in r²SCAN is typically 20 to 30% too narrow, by our tests."], "caution": "Some of these results are doubtful; see the notes after them.", "structure": {"cell": {"a": 6.009, "b": 8.373, "c": 5.818}, "sites": [["La", "4c", 0.0491, 0.25, 0.4856], ["Lu", "4a", 0, 0, 0], ["O", "4c", 0.4498, 0.25, 0.62], ["O", "8d", 0.1963, 0.5637, 0.6947]], "relaxed_in": "r²SCAN", "starting_structure": "a calculated one from the Materials Project"}, "values": {"barrier_in_all_three_directions_eV": 0.57, "hops_calculated_in_DFT": [{"between": "O1 and O2", "length_Å": 3.07, "saddle_above_the_lowest_form_eV": 0.52}, {"between": "O1 and O2", "length_Å": 3.05, "saddle_above_the_lowest_form_eV": 0.52}, {"between": "O2 and O2", "length_Å": 3.16, "saddle_above_the_lowest_form_eV": 0.57}, {"between": "O2 and O2", "length_Å": 3.07, "direction": "in the ac plane", "saddle_above_the_lowest_form_eV": 0.57}, {"between": "O1 and O2", "length_Å": 3.21, "saddle_above_the_lowest_form_eV": 0.72}], "energy_above_the_lowest_form_eV": {"O1": 0.0, "O2": 0.05}, "neighbours_of_the_moving_ion": {"at_the_limiting_saddle": "1 Lu at 2.12 Å and 2 La at 2.28 to 2.46 Å", "nearest_other_atom_there": "O at 2.83 Å", "nearest_Lu_there_had_they_not_moved": "1.95 Å", "nearest_Lu_when_it_is_on_its_lattice_site": "2 at 2.21 Å"}, "by_the_learned_potential_alone": {"barrier_in_all_three_directions_without_size_correction_eV": null, "energies_along_the_limiting_hop_without_size_correction_eV": [0.0, 0.15, 0.5, 0.65, 0.86, 0.47, 0.0], "limiting_hop_bows_by_Å": 0.5}}, "ground_state": {"method": "r²SCAN", "program": "dft", "energy_above_hull_meV_per_atom": 0, "magnetic_order": "none"}, "notes_on_the_results": {"notes": ["As the potential relaxes it in this supercell, without DFT, the vacancy is lowest at O2. It is 0.06 eV higher at O1.", "The barrier isn't corrected for the strain between the defect and its periodic copies, which is often worth 0.1 eV. The potential's correction, from a cell of 320 atoms (16.7 Å), wasn't applied, since the potential is too far from r²SCAN here. By a sum over point charges, the charge's interaction with its copies makes the barrier too high by about 0.4 eV divided by the static permittivity, which wasn't calculated.", "On the potential's vacancy and saddle, r²SCAN found forces of 0.52 eV/Å (rms). Relaxing them in r²SCAN moved atoms by up to 0.24 Å. That took 3 steps for the vacancy and 1 step for the saddle.", "The easiest path, which crosses the crystal in the bc plane, takes 0.52 eV, by a calculation that rests partly on structures which only the potential relaxed.", "The potential's own barrier has no value, since the top of a hop that may decide the barrier changes from 0.84 to 0.59 eV between supercells of 80 and 320 atoms. Taken as they stand, its energies give 0.86 eV in this supercell.", "The search follows a limited number of forms and hops, and can miss a lower path. Of 14 candidate hops, 9 were followed to a saddle."]}, "run_times": {"this_property": ["The learned potential PET-MAD, relaxations and nudged elastic bands for a vacancy's hops (79 atoms, at least 9 paths, minima and saddles relaxed again with 319 atoms): 7.2 min on 16 vCPUs (Intel Xeon).", "The learned potential PET-MAD, finite-difference Hessian to precondition DFT's steps, 7 runs (79 atoms): 48 to 87 s each on 4 vCPUs (AMD EPYC), summing to 9.1 min.", "r²SCAN single point, 18 runs (79 atoms, 1 k-point, charged cell): 21 to 73 s each on 4 vCPUs, summing to 15 min.", "Together these used 3.5 vCPU-hours."]}}